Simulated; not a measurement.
{"formula": "Cs2ZnGe3Se8", "space_group": "P2_12_12_1", "property": "a calculation that gave no result", "of": "relaxed structure and ground state", "method": {"name": "HSE06", "program": "VASP 6.6.1", "in_general": "The crystal is relaxed with density functional theory in VASP, a plane-wave PAW code, using HSE06, a hybrid functional with a quarter of exact exchange at short range, with spin. DFT starts from a learned potential's guess (PET-MAD or PET-OMat) where that lies near the starting structure, and from the starting structure too where the guess goes far. A few collinear magnetic orders are tried wherever a moment survives, and the relaxation keeps the starting symmetry unless such an order lowers it. All this is at 0 K, for perfectly ordered crystals, without zero-point energy, spin–orbit coupling, a Hubbard U or long-range dispersion forces. VASP gives the energies, forces and stresses, and our own optimiser moves the atoms and the cell, with the stress corrected for the finite cutoff."}, "notes": ["Its times may leave out other runs that it had begun."], "structure": {"relaxed_in": null, "starting_structure": "a measured one from the Crystallography Open Database", "before_relaxation": {"space_group": "P2_12_12_1", "cell": {"a": 7.576, "b": 12.619, "c": 17.654}, "sites": [["Cs", "4a", 0.2452, 0.1851, 0.3484], ["Cs", "4a", 0.2486, 0.1255, 0.9464], ["Zn", "4a", 0.0125, 0.9973, 0.6516], ["Ge", "4a", 0.0114, 0.5195, 0.3476], ["Ge", "4a", 0.2362, 0.549, 0.679], ["Ge", "4a", 0.2377, 0.5607, 0.0168], ["Se", "4a", 0.003, 0.8973, 0.0482], ["Se", "4a", 0.0045, 0.9037, 0.2612], ["Se", "4a", 0.0162, 0.1115, 0.7648], ["Se", "4a", 0.0212, 0.1159, 0.5392], ["Se", "4a", 0.2362, 0.367, 0.6411], ["Se", "4a", 0.2372, 0.1281, 0.1502], ["Se", "4a", 0.2383, 0.3751, 0.8447], ["Se", "4a", 0.241, 0.379, 0.0536]]}}, "notes_on_the_results": {"notes": ["The cell is over our size limit for HSE06 in VASP, which counts its volume, electrons and k-points."]}, "run_times": {"this_calculation": ["The learned potential PET-MAD, first guess at the structure, which DFT may not use (56 atoms): 11 s on 4 vCPUs (Intel Xeon).", "VASP, r²SCAN single point, 2 runs (56 atoms): 26 min (4 k-points, spin-polarised, light settings) and 27 min (12 k-points) on 16 vCPUs (AMD EPYC).", "The learned potential PET-OMat, finite-difference Hessian to precondition DFT's relaxation (56 atoms): 24 s on 4 vCPUs (AMD EPYC).", "VASP, r²SCAN relaxation (56 atoms, 4 k-points, 4 steps): 45 min on 16 vCPUs (AMD EPYC).", "Together these used 26 vCPU-hours."]}}